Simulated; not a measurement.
{"formula": "C3H8Cl4N2O2W", "space_group": "P2_1/c", "property": "orbital make-up of the electronic states", "method": {"name": "r²SCAN+rVV10, with Löwdin's projections of the states", "program": "our DFT code", "known_error": "In our tests on 61 crystals, our DFT code and VASP agreed within 0.05 eV on a centre and 1 point on a share nine times in ten, but another choice of orbitals often changes a share by 10 to 60% of itself, and typically moves a centre by 0.1 eV, or by 0.3 for an early metal's d and 0.7 for a metal's p."}, "notes": ["Our DFT code projects the states on free atoms' orbitals, made orthogonal by Löwdin's method, and our own script averages over energy, so counts and shares are approximate.", "A shell's centre is the mean energy of the middle 80% of its filled states, over all its element's atoms, and its marks are the means around their 10% and 90% points. Its count includes its share of the bonds, so a formally empty shell has one too.", "What a shell has below the lowest energy that is counted, as in the 2s bands of N, O and F, is left out, so its count can be short.", "Energies are from the valence-band top, and states are counted down to −12 eV. A shell may have gaps between its marks, so its centre is a mean and needn't be a level. Weight in a distant band can pull a mark far out, and the centre too.", "The shares of the highest filled and the lowest empty state are means over any states that are degenerate with them. Those within 0.3 eV can differ, since a flatter band nearby can outweigh that state.", "The rest of the states lies in shells that aren't named, such as most elements' outer s, or in no orbital, as between the atoms. Most metals' empty p shells aren't projected on, so their neighbours' counts and shares take in part of that weight.", "These states are calculated without spin–orbit coupling, which would split W 5d."], "caution": "The crystal's structure or ground state is in some doubt; see the notes after the results.", "structure": {"cell": {"a": 9.268, "b": 10.055, "c": 14.711, "beta": 131.4}, "sites": [["N", "4e", 0.0386, 0.1061, 0.1358], ["N", "4e", 0.1714, 0.7397, 0.5317], ["H", "4e", 0.0519, 0.6119, 0.3484], ["H", "4e", 0.1926, 0.7097, 0.099], ["H", "4e", 0.2182, 0.6947, 0.9169], ["H", "4e", 0.1748, 0.5777, 0.7126], ["H", "4e", 0.2894, 0.4393, 0.8117], ["H", "4e", 0.3702, 0.672, 0.5168], ["H", "4e", 0.3019, 0.0382, 0.1972], ["H", "4e", 0.4057, 0.6647, 0.0729], ["W", "4e", 0.2876, 0.225, 0.5147], ["C", "4e", -0.0104, 0.1676, 0.0388], ["C", "4e", 0.2114, 0.0272, 0.2192], ["C", "4e", 0.2973, 0.7366, 1.0074], ["O", "4e", 0.0943, 0.1572, 1.0109], ["O", "4e", 0.4393, 0.1194, 0.5244], ["Cl", "4e", 0.025, 0.0795, 0.3871], ["Cl", "4e", 0.1787, 0.1567, 0.8439], ["Cl", "4e", 0.3535, 0.1391, 0.685], ["Cl", "4e", 0.4861, 0.6079, 0.37]], "relaxed_in": "r²SCAN+rVV10", "starting_structure": "a measured one from the Crystallography Open Database"}, "values": {"filled_shells": {"N 2p": {"electrons_per_atom": 3.6, "centre_eV": -4.79, "lower_mark_eV": -9.2, "upper_mark_eV": -0.1}, "H 1s": {"electrons_per_atom": 0.6, "centre_eV": -5.12, "lower_mark_eV": -9.3, "upper_mark_eV": -2.2}, "W 5d": {"electrons_per_atom": 3.4, "centre_eV": -4.42, "lower_mark_eV": -5.5, "upper_mark_eV": -3.6}, "C 2p": {"electrons_per_atom": 2.6, "centre_eV": -4.91, "lower_mark_eV": -7.8, "upper_mark_eV": -2.9}, "O 2p": {"electrons_per_atom": 4.6, "centre_eV": -3.51, "lower_mark_eV": -7.1, "upper_mark_eV": -1.2}, "Cl 3p": {"electrons_per_atom": 5.3, "centre_eV": -2.34, "lower_mark_eV": -4.6, "upper_mark_eV": -1.1}}, "shares_within_0.3_eV_of_the_valence_band_top_percent": {"N 2p": 76, "H 1s": 12, "C 2p": 5, "Cl 3p": 4, "O 2p": 1, "the rest": 1}, "shares_within_0.3_eV_of_the_conduction_band_bottom_percent": {"W 5d": 64, "Cl 3p": 33, "the rest": 3}, "shares_of_the_highest_filled_state_percent": {"N 2p": 76, "H 1s": 12, "C 2p": 5, "Cl 3p": 4, "O 2p": 1, "the rest": 1}, "shares_of_the_lowest_empty_state_percent": {"W 5d": 65, "Cl 3p": 30, "H 1s": 1, "the rest": 3}}, "ground_state": {"method": "r²SCAN+rVV10", "program": "our DFT code", "energy_above_hull_meV_per_atom": 183, "magnetic_order": "none"}, "notes_on_the_results": {"notes": ["The remaining notes are on the crystal's structure and ground state.", "The crystal's relaxation moved far from the starting structure.", "In our tests on crystals of molecules, so narrow a gap in r²SCAN+rVV10 was typically 25 to 40% narrower than HSE06's."]}, "run_times": {"this_property": ["Our DFT code, r²SCAN+rVV10 single point with density of states (80 atoms, 3×3×3 k-mesh, 180-point k-mesh for the density of states): 5.9 min on 16 vCPUs (Intel Xeon)."]}}